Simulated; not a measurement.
{"compound": "La2(C2H12B2N)6", "formula": "C12H72B12La2N6", "g_per_mol": 708.3, "ligands_with_charges_guessed_from_their_bond_lengths": {"C2H12B2N": "[BH3-][N+]([BH3-])(C)C, bound 4 by 2 B and 4 H, 2 by 2 B and 4 H to 2 metal atoms in the start"}, "crystal": "This packing is hypothetical. The start is the measured structure of Y2(C2H12B2N)6 (at 193 K, Scott R. Daly et al., 2012, doi:10.1021/ic201852j; COD 4329591), with its Y replaced by La. A real crystal of the compound, if there is one, may pack or join in another way, which would probably make it less volatile. As it's used here, it's in Pna2_1 and is made of molecules, with 4 C12H72B12La2N6 in a primitive cell.", "method": "Plane-wave PAW DFT in VASP 6.6.1, at 520 eV, without spin–orbit coupling. rev-vdW-DF2 relaxed the crystal, with its cell and in its starting symmetry unless a mode at Γ proved clearly unstable, and the free molecule. r²SCAN-D4, r²SCAN+rVV10 and, in all but the dearest crystals, PBE0-D4 are single points on those structures. The compound is taken to stay this crystal and to evaporate whole: melting, other crystal forms, the loss of a ligand and decomposition weren't calculated, so a value doesn't show that it can be sublimed. Each molecule is in a cube that keeps it over 9 Å from its images, with a dipole correction. The crystal's k-mesh is 2×2×1 for its energies, in a primitive cell of 9.4×14.0×28.6 Å, and repeats over at least 10.5 Å for its relaxation. PBE0's exact exchange is cut off at 7 Å in both phases. No other size of molecule was tried in the vapour. Its vibrations weren't calculated, so it has no vapour pressure, and the crystal's stability is untested.", "known_errors": ["In a check against measurements, rev-vdW-DF2 met our marks for enthalpies and temperatures, but missed our mark for changes between like compounds. They're mostly halides, carbonyls, cyclopentadienyls and β-diketonates, with no amide or alkoxide. Some vibrations, single points and gases' shapes were redone after its first scores.", "On 69 measured crystals the enthalpy's mean error was 13% in rev-vdW-DF2, 13% in r²SCAN-D4, 19% in r²SCAN+rVV10 and 11% in PBE0-D4, with biases of +8%, +3%, +17% and +3%. Part of that is the measurements', as two of one compound differ by 13% on average, in the 39 that have several. In rev-vdW-DF2 the change between 92 like pairs was off by 14 kJ/mol (81% of its mean size), with the right sign in 40 of the 53 changes of 10 kJ/mol or more.", "On 29, the kelvins at which a measured pressure is reached were off by 8%, 12%, 8% and 12%, in that order of methods, and the pressures by a mean 1.0, 1.6, 1.0 and 1.7 powers of ten. For the 16 metal-organics, hypothetical packings included, log10 of the calculated pressure over the measured one averaged +1.2, +1.9, +0.1 and +2.4, and 9 M(acac)3's entropies of sublimation were 12 to 20% too high, which r²SCAN+rVV10's high enthalpies offset.", "Hypothetical packings were off by 24% in 25 enthalpies and 15% in 6 temperatures, in rev-vdW-DF2. The worst temperature, ZrBr4's, was off by -44%.", "A second DFT program, our DFT code, repeated 44 early crystals' static energies on the same structures. It differed by a mean 1.5% in r²SCAN+rVV10, but was always lower in rev-vdW-DF2: by 4 to 7% for compounds with carbon, and by up to 18% for halides.", "In small crystals, 680 eV (six tested) or finer grids (five) moved the static energies by 0.6% at most. Another 3 Å on the least vacuum and the mesh's least repeat (eleven) moved them by up to 0.3%, or 2% in SbI3. A larger cell for the vibrations moved six crystals' entropies by up to 1.6%, and their lowest optical modes by up to 7%, but in 39 whose first cell had forces of over 0.04 eV/Å it moved the entropy by up to 6%, and in 17 of those a low mode by 10 to 58%. ", "For a random 30 early molecules of over 35 atoms, a longer search of the gas's shapes, from another seed, gained at most 0.6 kJ/mol (0.3% of the static energy). "], "spin": {"net_unpaired_electrons": "0", "about": "No other spin of the crystal's own molecule was calculated. The monomer's spin was chosen separately."}, "sublimation": [{"change": "La2(C2H12B2N)6, crystal → La2(C2H12B2N)6, gas", "static_energy_kJ_per_mol": {"rev-vdW-DF2": 181.8, "r²SCAN-D4": 143.9, "r²SCAN+rVV10": 167.8, "PBE0-D4": 146.5, "range": "37.9 kJ/mol, 24% of their mean size"}, "enthalpy_at_298_K_kJ_per_mol_guessed_as_2RT_less": {"rev-vdW-DF2": 176.8, "r²SCAN-D4": 138.9, "r²SCAN+rVV10": 162.8, "PBE0-D4": 141.6, "range": "37.9 kJ/mol, 24% of their mean size"}}, {"change": "1/2 La2(C2H12B2N)6, crystal → LaB6C6H36N3 (the monomer), gas", "static_energy_kJ_per_mol": {"rev-vdW-DF2": 131.0, "r²SCAN-D4": 110.7, "r²SCAN+rVV10": 124.6, "PBE0-D4": 113.2, "range": "20.3 kJ/mol, 17% of their mean size"}, "enthalpy_at_298_K_kJ_per_mol_guessed_as_2RT_less": {"rev-vdW-DF2": 126.0, "r²SCAN-D4": 105.8, "r²SCAN+rVV10": 119.6, "PBE0-D4": 108.3, "range": "20.2 kJ/mol, 18% of their mean size"}}], "parts_of_the_first_static_energy_kJ_per_mol": {"parting_the_rigid_molecules_in_rev-vdW-DF2": 214.7, "their_relaxing_in_the_gas_in_rev-vdW-DF2": -32.9, "the_D4_term_of_r²SCAN-D4": 111.6, "the_D4_term_of_PBE0-D4": 169.7}, "in_rev-vdW-DF2": {"mean_bonds_Å": {"relaxed_crystal": {"La–B": 2.864}, "gas": {"La–B": 2.957}}, "crystal": {"density_g_per_cm3": 1.249, "short_contacts_between_molecules_Å": {"C···H": 2.62, "H···H": 2.2, "B···H": 2.96}, "space_group": "Pna2_1", "hall_symbol": "P 2c -2n", "cell_Å_and_degrees": [28.6, 14.035, 9.386, 90.0, 90.0, 90.0], "fractional_sites": "La 0.7711 0.2637 0.0407; La 0.5646 0.2567 0.0906; N 0.8146 0.1401 0.3292; N 0.8534 0.3740 0.8331; N 0.4964 0.1400 0.3362; N 0.5139 0.3932 0.8264; N 0.6704 0.4022 0.3015; N 0.6640 0.1200 0.8240; C 0.7882 0.1246 0.4641; C 0.8614 0.0945 0.3427; C 0.8506 0.4100 0.6843; C 0.9009 0.3943 0.8907; C 0.5145 0.1171 0.4810; C 0.4478 0.1036 0.3248; C 0.4665 0.4371 0.8297; C 0.5370 0.4184 0.6892; C 0.6653 0.5079 0.2918; C 0.6970 0.3789 0.4339; C 0.6685 0.0145 0.8376; C 0.6414 0.1424 0.6843; B 0.7868 0.0931 0.2014; B 0.8210 0.2508 0.3044; B 0.8158 0.4284 0.9265; B 0.8451 0.2622 0.8333; B 0.5279 0.0882 0.2212; B 0.4963 0.2523 0.3155; B 0.5091 0.2811 0.8374; B 0.5439 0.4334 0.9542; B 0.6968 0.3635 0.1677; B 0.7150 0.1635 0.8261; B 0.6198 0.3566 0.3123; B 0.6333 0.1613 0.9465; H 0.7843 0.0477 0.4839; H 0.7533 0.1566 0.4539; H 0.8070 0.1586 0.5530; H 0.8807 0.1266 0.4321; H 0.8813 0.1063 0.2440; H 0.8572 0.0175 0.3609; H 0.8570 0.4874 0.6830; H 0.8154 0.3951 0.6424; H 0.8766 0.3730 0.6180; H 0.9067 0.4717 0.8932; H 0.9275 0.3601 0.8235; H 0.9032 0.3649 0.9990; H 0.4923 0.1510 0.5622; H 0.5502 0.1454 0.4908; H 0.5146 0.0394 0.4969; H 0.4477 0.0260 0.3429; H 0.4342 0.1192 0.2176; H 0.4255 0.1396 0.4038; H 0.4696 0.5152 0.8265; H 0.4488 0.4157 0.9288; H 0.4460 0.4118 0.7380; H 0.5164 0.3908 0.5993; H 0.5721 0.3864 0.6869; H 0.5400 0.4965 0.6807; H 0.6456 0.5341 0.3846; H 0.6462 0.5257 0.1939; H 0.7001 0.5415 0.2892; H 0.7324 0.4093 0.4278; H 0.6995 0.3011 0.4445; H 0.6787 0.4087 0.5268; H 0.6339 0.9808 0.8282; H 0.6836 0.9977 0.9420; H 0.6915 0.9875 0.7530; H 0.6619 0.1105 0.5974; H 0.6399 0.2202 0.6709; H 0.6056 0.1136 0.6834; H 0.7826 0.0076 0.2162; H 0.8429 0.2879 0.4005; H 0.8206 0.5142 0.9181; H 0.8724 0.2215 0.7548; H 0.5249 0.0024 0.2309; H 0.4700 0.2910 0.3992; H 0.4848 0.2494 0.7427; H 0.5471 0.5195 0.9511; H 0.6757 0.3783 0.0565; H 0.7356 0.1417 0.7179; H 0.6024 0.3760 0.4267; H 0.6500 0.1506 0.0660; H 0.8083 0.1106 0.0888; H 0.7474 0.1310 0.1951; H 0.7816 0.2873 0.2966; H 0.8419 0.2626 0.1897; H 0.8211 0.4026 0.0524; H 0.7760 0.4054 0.8855; H 0.8042 0.2467 0.7957; H 0.8507 0.2331 0.9572; H 0.5692 0.1135 0.2402; H 0.5151 0.1141 0.1001; H 0.4842 0.2700 0.1911; H 0.5367 0.2810 0.3351; H 0.4912 0.2615 0.9545; H 0.5489 0.2462 0.8306; H 0.5250 0.4082 0.0678; H 0.5836 0.3967 0.9478; H 0.7364 0.4011 0.1600; H 0.7022 0.2765 0.1847; H 0.7352 0.1280 0.9308; H 0.7129 0.2515 0.8395; H 0.6226 0.2687 0.2955; H 0.5961 0.3921 0.2148; H 0.5937 0.1237 0.9443; H 0.6281 0.2476 0.9233"}, "gas": {"La2(C2H12B2N)6": {"search": "The learned potential OrbMol-v2 relaxed 24 shaken starts, with any groups turned, and no other isomer tried. DFT relaxed the shape that it has in the crystal's start, and the potential's lowest. The second ended lower, by 7.2 kJ/mol.", "ligand_atoms_at_bonding_distance": "La has 7 B and 13 H (×2)", "dipole_D": 0.0, "structure_Å": "La 1.622 -0.507 2.001; La -1.622 0.507 -2.001; N 3.025 2.435 3.211; N 3.537 -3.400 2.160; N -3.537 3.400 -2.160; N -3.025 -2.435 -3.211; N 1.886 0.885 -2.413; N -1.886 -0.885 2.413; C 2.488 3.818 3.115; C 4.314 2.469 3.952; C 2.944 -4.730 2.459; C 5.003 -3.557 1.972; C -2.944 4.730 -2.459; C -5.003 3.557 -1.972; C -4.314 -2.469 -3.952; C -2.488 -3.818 -3.115; C 2.687 -0.086 -3.208; C 2.785 1.958 -1.910; C -2.687 0.086 3.208; C -2.785 -1.958 1.910; B 1.983 1.529 3.996; B 3.258 1.868 1.750; B 2.906 -2.814 0.829; B 3.274 -2.409 3.374; B -2.906 2.814 -0.829; B -3.274 2.409 -3.374; B -3.258 -1.868 -1.750; B -1.983 -1.529 -3.996; B 1.185 0.151 -1.216; B -0.752 -1.532 3.326; B 0.752 1.532 -3.326; B -1.185 -0.151 1.216; H 2.315 4.218 4.126; H 1.535 3.793 2.570; H 3.201 4.455 2.572; H 5.036 3.098 3.410; H 4.707 1.447 4.029; H 4.148 2.870 4.963; H 3.392 -5.135 3.379; H 3.127 -5.415 1.618; H 1.862 -4.613 2.605; H 5.198 -4.238 1.130; H 5.453 -3.955 2.894; H 5.440 -2.575 1.752; H -3.392 5.135 -3.379; H -1.862 4.613 -2.605; H -3.127 5.415 -1.618; H -5.440 2.575 -1.752; H -5.453 3.955 -2.894; H -5.198 4.238 -1.130; H -4.707 -1.447 -4.029; H -5.036 -3.098 -3.410; H -4.148 -2.870 -4.963; H -2.315 -4.218 -4.126; H -3.201 -4.455 -2.572; H -1.535 -3.793 -2.570; H 3.152 0.434 -4.059; H 2.023 -0.875 -3.583; H 3.465 -0.536 -2.571; H 3.242 2.479 -2.763; H 3.566 1.524 -1.268; H 2.196 2.671 -1.319; H -3.465 0.536 2.571; H -2.023 0.875 3.583; H -3.152 -0.434 4.059; H -2.196 -2.671 1.319; H -3.566 -1.524 1.268; H -3.242 -2.479 2.763; H 1.748 1.968 5.101; H 4.010 2.576 1.109; H 3.150 -3.508 -0.136; H 3.804 -2.795 4.393; H -3.150 3.508 0.136; H -3.804 2.795 -4.393; H -4.010 -2.576 -1.109; H -1.748 -1.968 -5.101; H 0.500 -0.774 -1.657; H -1.231 -2.167 4.241; H 1.231 2.167 -4.241; H -0.500 0.774 1.657; H 2.461 0.387 4.096; H 0.944 1.485 3.319; H 2.152 1.802 1.193; H 3.744 0.728 1.843; H 3.374 -1.675 0.669; H 1.673 -2.735 0.981; H 2.048 -2.330 3.550; H 3.719 -1.297 3.051; H -1.673 2.735 -0.981; H -3.374 1.675 -0.669; H -3.719 1.297 -3.051; H -2.048 2.330 -3.550; H -3.744 -0.728 -1.843; H -2.152 -1.802 -1.193; H -2.461 -0.387 -4.096; H -0.944 -1.485 -3.319; H 2.026 -0.339 -0.463; H 0.487 0.969 -0.609; H -0.052 -0.613 3.778; H -0.065 -2.263 2.598; H 0.065 2.263 -2.598; H 0.052 0.613 -3.778; H -2.026 0.339 0.463; H -0.487 -0.969 0.609"}, "LaB6C6H36N3 (the monomer)": {"search": "The learned potential OrbMol-v2 relaxed 40 shaken starts, with its groups turned and its ligands swung about the metal. DFT relaxed the shape that it has in the crystal's start, and the potential's lowest. The first ended lower, by 0.6 kJ/mol. The potential then pulled loose donor atoms onto the metal, and searched again if that helped. DFT relaxed the result, which lowered it by 84.4 kJ/mol.", "net_unpaired_electrons": 0, "ligand_atoms_at_bonding_distance": "La has 6 B and 12 H", "dipole_D": 0.03, "structure_Å": "La 0.000 0.000 0.000; N -1.361 -2.734 -1.564; N -1.341 1.134 2.948; N 2.701 1.600 -1.384; C -1.230 -3.059 -3.010; C -2.178 -3.790 -0.907; C -2.729 0.884 3.421; C -0.630 1.957 3.963; C 3.666 0.999 -2.345; C 3.101 3.009 -1.123; B 0.087 -2.712 -0.907; B -2.102 -1.337 -1.408; B -0.591 -0.258 2.788; B -1.395 1.938 1.577; B 1.249 1.582 -2.031; B 2.751 0.788 -0.019; H 0.648 -3.779 -1.031; H -0.035 -2.437 0.301; H 0.743 -1.820 -1.466; H -2.228 -3.087 -3.472; H -0.731 -4.033 -3.126; H -0.627 -2.282 -3.497; H -3.177 -3.822 -1.366; H -2.276 -3.553 0.160; H -1.679 -4.764 -1.018; H -3.254 1.842 3.545; H -2.701 0.341 4.377; H -3.256 0.276 2.675; H -0.595 1.415 4.919; H -1.151 2.918 4.091; H 0.395 2.145 3.616; H 3.649 1.565 -3.288; H 3.373 -0.041 -2.540; H 4.676 1.016 -1.911; H 3.080 3.579 -2.064; H 4.111 3.032 -0.688; H 2.392 3.455 -0.414; H -1.408 -0.461 -1.959; H -0.555 -0.867 3.834; H -1.965 2.999 1.706; H 1.218 2.200 -3.072; H 3.859 0.808 0.471; H -3.205 -1.360 -1.908; H -2.190 -1.087 -0.196; H 0.568 -0.036 2.389; H -1.198 -0.920 1.932; H -1.989 1.238 0.736; H -0.227 2.126 1.202; H 0.451 2.085 -1.218; H 0.938 0.398 -2.231; H 2.412 -0.388 -0.250; H 1.934 1.304 0.759"}}}, "run_times": ["r²SCAN single point on a molecule, to choose its spin, in VASP (104 atoms): 96 s on 32 vCPUs (AMD EPYC).", "rev-vdW-DF2 relaxation of a crystal and its cell in VASP (416 atoms): 7,779 s on 32 vCPUs (AMD EPYC).", "single points on a crystal, up to r²SCAN+rVV10, in VASP (416 atoms): 4,048 s on 32 vCPUs (AMD EPYC).", "single points on a crystal, up to PBE0, in VASP (416 atoms): 14,940 s on 32 vCPUs (AMD EPYC).", "rev-vdW-DF2 single point on a molecule in its crystal's shape, in VASP (104 atoms): 175 s on 32 vCPUs (AMD EPYC).", "a search of a molecule's shapes, with the learned potential OrbMol-v2, 4 runs (52 to 104 atoms): 165 to 545 s each on 8 vCPUs (AMD EPYC, Intel Xeon).", "rev-vdW-DF2 relaxation of a molecule in VASP, 2 runs (104 atoms): 1,431 to 6,026 s each on 32 vCPUs (AMD EPYC).", "single points on a molecule, up to r²SCAN+rVV10, in VASP (104 atoms): 827 s on 32 vCPUs (AMD EPYC).", "single points on a molecule, up to PBE0, in VASP (104 atoms): 2,035 s on 32 vCPUs (AMD EPYC).", "r²SCAN single point on a molecule, to choose its spin, in VASP (52 atoms): 84 s on 16 vCPUs (AMD EPYC).", "rev-vdW-DF2 relaxation of a molecule in VASP, 3 runs (52 atoms): 531 to 1,044 s each on 16 vCPUs (AMD EPYC, Intel Xeon).", "single points on a molecule, up to r²SCAN+rVV10, in VASP (52 atoms): 507 s on 16 vCPUs (AMD EPYC).", "single points on a molecule, up to PBE0, in VASP (52 atoms): 467 s on 16 vCPUs (AMD EPYC)."]}